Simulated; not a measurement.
{"formula": "K3Mn2F7", "space_group": "I4/mmm", "property": "magnetocrystalline anisotropy and orbital moments", "method": {"name": "r²SCAN with spin–orbit coupling, in the projected form, by second variation", "program": "dft", "known_error": "On insulators with first-row d³ or high-spin d⁵ ions in our tests, it missed the measured anisotropy by up to 0.35 meV per magnetic atom. On eight of those in the DFT code, second variation missed by up to 0.13 meV, which was half of that crystal's measured value, and gave the wrong sign for one with a tiny anisotropy. r²SCAN has no unique form for spins that can tilt. On 60 random magnets with small cells, in the DFT code but with older PAW data and coarser k-meshes, the spin–orbit part in its multicollinear form, which we trust less, differed from the projected form's by a median of 21%, and had the other sign for 6. In the projected form, second variation came within 10% of self-consistent runs for 56 of the 58 of those that had both."}, "notes": ["The anisotropy is for 0 K, and includes the dipolar energy. We haven't tested the orbital moments against measurements.", "An element's sites are numbered as they come in the structure.", "The remaining notes are on the crystal's structure and ground state.", "In our tests on five chlorides and bromides, the gap in r²SCAN with a U was up to 1.5 eV too narrow. We have tested no fluoride, whose gap may be several eV too narrow.", "r²SCAN+U can choose the wrong magnetic order, or give one to a crystal that really has none."], "structure": {"cell": {"a": 4.189, "c": 21.516}, "sites": [["K", "2a", 0, 0, 0], ["K", "4e", 0, 0, 0.1849], ["Mn", "4e", 0, 0, 0.4017], ["F", "2b", 0, 0, 0.5], ["F", "4e", 0, 0, 0.3046], ["F", "8g", 0, 0.5, 0.0962]], "relaxed_in": "r²SCAN+U (U = 1.7 eV on Mn)", "starting_structure": "a calculated one from the Materials Project"}, "values": {"anisotropy_constant_MJ_per_m3": 0.031, "anisotropy_energy_meV_per_magnetic_atom": 0.018, "easy_axis": "c", "hard_axis": "[110]", "direction_is_clear_of_the_known_error": false, "orbital_moments_μB": {"spins along c": {"Mn": 0.002}, "spins along [1 −1 0]": {"Mn": 0.002}}}, "ground_state": {"method": "r²SCAN+U", "program": "dft", "energy_above_hull_meV_per_atom": 0, "magnetic_order": "antiferromagnetic"}, "notes_on_the_results": {"notes": ["In the calculated order, spins are opposed in all of the Mn–Mn pairs at 4.19 Å and in all at 4.23 Å. The real crystal's pattern can be another.", "Spin–orbit coupling is added to the collinear state by second variation. In r²SCAN the spin moments within atomic spheres are Mn ±4.20, F2 ±0.04 μB. This calculation leaves out the U, so its moments and gap differ from the ground state's. Without spin–orbit coupling, and on a rough k-mesh, the gap is about 3.2 eV.", "The easiest direction comes out as c. Spins along [1 −1 0] cost 0.0182 meV per magnetic atom more, and along [110], the hardest, 0.0193. The barrier between the first two is K = 0.0309 MJ/m³. K is less than semilocal functionals usually miss by in an insulator, so which direction is easier isn't settled. The order has less symmetry than the crystal, and this is for the domain whose spins are reversed by the shortest step along [1 −1 1] and kept by that along [111].", "In meV per magnetic atom, the energy along [1 −1 0] less that along c is made of −0.0005 from spin–orbit coupling in second variation and +0.0187 from the dipolar fields between the atoms (without a sample's shape). Half the change in each element's spin–orbit energy is K +0.0002, Mn +0.0014, F −0.0019. That splits what two elements cause together equally between them, and would add up to the first part if second order were exact.", "Orbital moments are means over a site's atoms, projected on orthogonalised (Löwdin) atomic orbitals, in second variation, and positive where parallel to the atom's spin.", "The dipolar part is summed over the spin density of the run without spin–orbit coupling. It leaves out each atom's field on itself, taking an atom to be all the points that lie nearest to it. With touching spheres as the atoms, it would be +0.0192 meV per magnetic atom, in place of +0.0187.", "In its projected form, r²SCAN sees the spin density only along the direction that is being tested, so a tilt of the spins away from that direction has no exchange field.", "The finest k-mesh has 256 points, with a smearing of 0.05 eV. The directions are compared by their free energies at that smearing. The PAW data and the cutoff, of 627 eV, are the defaults of the DFT code."]}, "run_times": {"this_property": ["r²SCAN single point (24 atoms, 32 k-points, spin-polarised): 30 s on 4 vCPUs (Intel Xeon).", "NumPy and SciPy, dipolar sum over the spin density: 25 s on 4 vCPUs (Intel Xeon).", "r²SCAN single point with force-theorem magnetic anisotropy, continued from the converged state, 2 runs (24 atoms, 32 k-points, spin-polarised): 2.3 min and 5.7 min (256-point k-mesh for the non-self-consistent bands) on 4 vCPUs (Intel Xeon).", "Together these used 36 vCPU-minutes."]}}